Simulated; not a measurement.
{"formula": "YRh2GeSi", "space_group": "I4mm", "property": "optical response and colour of a metal", "method": {"name": "r²SCAN", "program": "dft", "known_error": "In our tests on 21 metals, its reflectance near 633 nm missed the measured one by 4 percentage points in the median, but by 19 to 28 in copper, TiN and AuAl₂, and in an earlier test by 38 in VN."}, "notes": ["The spectrum is that of independent particles, without local fields or spin–orbit coupling. The free electrons' damping isn't calculated, but taken as 0.1 eV. The transitions between bands are smeared by 0.1 eV, and their lifetimes, which would smooth peaks and dips, are left out.", "A reflectance is a flat surface's at normal incidence, and the colour is that of its mirror reflection in daylight. They and ε are means over polarisations. The film is free-standing and has that mean ε, and the sunlight is AM1.5G. The sphere is far smaller than the wavelength, and a value for a range is a mean over photon energy.", "The lowest plasmon is taken as the first energy at which ε₁ rises through zero with an ε₂ under 2, or under 5 if that zero is sharp. The strongest peak of energy loss can lie far higher. Over 8 eV ε₁ often grazes zero, so the plasmon can be many eV wide, and another zero could have counted. Its energy hasn't been tested against measurement."], "structure": {"cell": {"a": 4.072, "c": 10.134}, "sites": [["Y", "2a", 0, 0, 0], ["Rh", "4b", 0, 0.5, 0.2434], ["Ge", "2a", 0, 0, 0.3808], ["Si", "2a", 0, 0, 0.6256]], "relaxed_in": "r²SCAN", "starting_structure": "a calculated one from the Open Quantum Materials Database"}, "values": {"unscreened_plasma_energy_of_free_electrons_eV": 4.2, "least_unscreened_plasma_energy_over_polarisations_eV": 3.57, "polarisation_of_plasmon_and_onset": "along c", "lowest_plasmon_eV": 15.09, "interband_onset_eV": null, "reflectance_percent": {"450 nm": 40, "550 nm": 53, "633 nm": 54, "650 nm": 55}, "permittivity_at_633_nm": {"ε1": -1.4, "ε2": 17}, "interband_ε2": {"0.5 eV": 45, "0.75 eV": 40, "1 eV": 32, "1.25 eV": 24, "1.5 eV": 21, "2 eV": 16, "3 eV": 11, "5 eV": 7.3}, "plasmonic_quality_−ε1/ε2_at_633_nm": 0.08, "colour_CIELAB": {"L*": 77, "a*": -2, "b*": 12, "C*": 12}, "sunlight_absorbed_by_an_opaque_piece_percent": 43, "daylight_through_a_10_nm_film_percent": 31, "width_of_hyperbolic_range_eV": 0.0, "absorption_of_a_small_sphere_in_water_um2_per_um3": {"400 to 700 nm": 20, "700 to 1350 nm": 5.2}, "mean_interband_ε2_from_800_to_2500_nm": 31}, "ground_state": {"method": "r²SCAN", "program": "dft", "energy_above_hull_meV_per_atom": 0, "magnetic_order": "none"}, "notes_on_the_results": {"notes": ["The free electrons' plasma energy is 4.20 eV (3.6 across c and 5.2 along c). The plasmon is given for light polarised along c, where the crystal conducts best. That polarisation's ε₁ first rises through zero at 2.61 eV, but with an ε₂ of 4.9 that is too damped to count as a plasmon. With such a loss a zero counts only if its width is under a fifth of its energy, and this one's width is 0.53 eV. The lowest zero that is sharp, or has little loss, is the plasmon at 15.09 eV.", "For light polarised along c, the ε₂ of the transitions between bands is already over 1 at 0.3 eV, the lowest energy that is looked at, so no onset is given. A clear window, in which it stays under 1 just above the plasmon, is looked for only where the plasmon lies under 5 eV.", "At 633 nm, by axis, ε is 0.67 + 20i across c and −5.5 + 10i along c. Depending on the polarisation, it reflects 53% across c and 57% along c, a contrast of 3 points by the unrounded values.", "Between 0.5 and 5 eV, a small sphere of it in water absorbs with its most prominent peak at 2.48 eV, where its cross-section for each volume is 29 μm² per μm³ and ε is −2.7 + 5.1i for the polarisation that absorbs most. By 5 eV that cross-section has risen further, to 48. The sphere's plasmon needs ε₁ near −3.5 and a small ε₂.", "From 0.62 eV to 2.03 eV, ε₁ is negative for one polarisation and positive for another, and that is the widest of several such stretches. But to count as hyperbolic it has to be larger in size than ε₂ in both, and no such range is 0.05 eV wide. Within that stretch it comes nearest at 0.88 eV, where ε is 13 + 31i across c and −56 + 52i along c."]}, "run_times": {"this_property": ["r²SCAN single point with independent-particle optics (5 atoms, 864 k-points, 73 bands, k·p interpolation between the k-points): 52 s on 4 vCPUs (AMD EPYC)."]}}